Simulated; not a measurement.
{"formula": "Sr6BiAl(BO3)6", "space_group": "R-3", "property": "refractive index and optical absorption", "method": {"name": "r²SCAN with spin–orbit coupling, by independent particles, with the shift that would give HSE06's gap without the coupling, and without excitons, local fields or phonons", "program": "dft", "known_error": "In our tests it missed 15 measured gaps of compounds of Tl, Pb or Bi by 0.4 eV on average, mostly too low, and eight refractive indices were 4% too high."}, "notes": ["Each transition is smeared by 0.1 eV, which limits how well an onset is placed.", "The remaining notes are on the crystal's structure and ground state.", "With spin–orbit coupling a gap in r²SCAN is usually too narrow, so it needn't be nearer the real one than the gap without."], "structure": {"cell": {"a": 12.234, "c": 9.146}, "sites": [["Sr", "18f", 0.0419, 0.472, 0.3039], ["Bi", "3a", 0, 0, 0], ["Al", "3b", 0, 0, 0.5], ["B", "18f", 0.0572, 0.1914, 0.2471], ["O", "18f", 0.0073, 0.2619, 0.1965], ["O", "18f", 0.0322, 0.866, 0.1572], ["O", "18f", 0.0386, 0.1485, 0.3896]], "relaxed_in": "r²SCAN", "starting_structure": "a calculated one from the Materials Cloud three-dimensional crystals database, as copied in the data set Massive Atomic Diversity"}, "values": {"refractive_index_at_long_wavelengths": 1.75, "electronic_permittivity": 3.06, "refractive_index_at_589_nm": 1.78, "refractive_index_at_589_nm_by_polarisation": {"across c": 1.77, "along c": 1.8}, "birefringence_at_long_wavelengths": 0.035, "birefringence_at_589_nm": 0.038, "abbe_number": 37, "onset_of_direct_absorption_at_1_per_μm_eV": 4.58, "onset_above_band_gap_eV": 0.06, "onset_of_direct_absorption_at_10_per_μm_eV": 4.58, "direct_absorption_at_589_nm_per_μm": 0, "efficiency_of_an_ideal_solar_cell_0.5_μm_thick_by_direct_absorption_percent": 0.0}, "ground_state": {"method": "r²SCAN", "program": "dft", "energy_above_hull_meV_per_atom": 0, "magnetic_order": "none"}, "notes_on_the_results": {"notes": ["Every transition is moved up by 0.79 eV, which without the coupling would make the least direct gap 5.59 eV, as in HSE06. The coupling narrows r²SCAN's least direct gap by 1.02 eV, to 3.78 eV, which the shift makes 4.58 eV. It narrows r²SCAN's band gap by 1.05 eV, and the same change turns the 5.56 eV in HSE06 into 4.51 eV.", "Up to 12 eV, the mean ε₂, smoothed, has 5 peaks, of which the lowest in energy and the most prominent are 1.5 at 4.7 eV, 1.8 at 6.4 eV, 3.0 at 8.5 eV and 3.9 at 9.9 eV.", "Without the coupling, by the same functional and shift, absorption would reach 1 per μm at 5.59 eV, which is 0.03 eV above its band gap of 5.56 eV; the index at 589 nm would be 1.80; the Abbe number would be 46.5; a film's efficiency would be 0.0%.", "The remaining notes are on the crystal's structure and ground state.", "Without spin–orbit coupling, a wide gap in r²SCAN of an oxide of Bi is typically within about 10% of the measured edge of absorption."]}, "run_times": {"this_property": ["HSE06 single point with band energies (32 atoms, 3×3×3 k-mesh, bands at 3 k-points): 43 s on 16 vCPUs (AMD EPYC).", "r²SCAN+SOC single point with band energies (32 atoms, 3×3×3 k-mesh, with a search for the band edges over many further k-points): 18 s on 16 vCPUs (AMD EPYC).", "r²SCAN+SOC single point with independent-particle optics (32 atoms, 28 k-points, 756-point k-mesh for the optics, 238 empty bands): 52 min on 16 vCPUs (AMD EPYC).", "r²SCAN single point with independent-particle optics (32 atoms, 28 k-points, 756-point k-mesh for the optics, 119 empty bands): 2.8 min on 16 vCPUs (AMD EPYC).", "r²SCAN single point with independent-particle optics (32 atoms, 54 k-points, 119 empty bands): 15 min on 4 vCPUs (AMD EPYC).", "Together these used 16 vCPU-hours."]}}